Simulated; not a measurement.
{"series": "The coherent twin boundary on (1 1 1) in L1₂ crystals", "what_changes": "the crystal", "about": "These values are gathered from the members' own records, and the series may have further members that aren't given here. A pair of members is compared in the methods that have both. The methods disagree on it if two put it in opposite orders, each by more than any stated margin, and it's otherwise too close to tell if one is within that margin. Signs are counted likewise. A percentage is null where the mean size is within the margin. Agreement between methods doesn't show that they're right.", "quantities": [{"quantity": "the fault's energy, in mJ/m²", "methods_and_checks": [{"for": ["Al3Sc", "Ni3Si", "Ni3Ga", "Cu3Pd", "Cu3Pt", "Cu3Au", "Ir3Ta", "Pt3Ti"], "about": "r²SCAN relaxed a member in the DFT code, with plane waves and PAW, and any other functional is a single point on that structure, scaled to its own volume but for HSE06 and TASK. Boundaries of this sort haven't been checked against measurements."}, {"for": ["Ni3Al", "Ni3Fe", "Pt3Co"], "about": "Boundaries of this sort haven't been checked against measurements."}], "members": [{"member": "Al3Sc", "r2SCAN": 72.7, "PBEsol": 80.2, "RPBE": 64.5, "LDA": 90.4}, {"member": "Ni3Al"}, {"member": "Ni3Si", "r2SCAN": 236.0, "PBEsol": 238.0, "RPBE": 220.0, "LDA": 247.0}, {"member": "Ni3Fe"}, {"member": "Ni3Ga", "r2SCAN": 30.8, "PBEsol": 17.9, "RPBE": 15.8, "LDA": 11.6}, {"member": "Cu3Pd", "r2SCAN": -15.3, "PBEsol": -8.7, "RPBE": -8.0, "LDA": -12.0}, {"member": "Cu3Pt", "r2SCAN": 19.6, "PBEsol": 21.5, "RPBE": 21.2, "LDA": 19.7}, {"member": "Cu3Au", "r2SCAN": 30.1, "PBEsol": 36.0, "RPBE": 25.9, "LDA": 39.5}, {"member": "Ir3Ta", "r2SCAN": 0.3, "PBEsol": -12.4, "RPBE": -5.8, "LDA": -17.6}, {"member": "Pt3Ti", "r2SCAN": -42.9, "PBEsol": -45.0, "RPBE": -42.0, "LDA": -47.1}, {"member": "Pt3Co"}]}]}